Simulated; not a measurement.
{"film": "amorphous Ga–Zn oxide (Ga:Zn = 1:5)", "defect": "one H in an oxygen vacancy", "method": "Plane-wave PAW DFT in VASP 6.6.1, with the potentials In_d, Ga_d_GW, Zn, O and H, at 450 eV, in a periodic amorphous cell of about 72 metal atoms, made self-consistent at the one k-point (¼, ¼, ¼). Each run begins with a rough one in PBEsol, which in a charged cell gives a BRMIX warning, as it starts from neutral atoms. Every run is a single point at a structure that r²SCAN relaxed in our DFT code, in a cell that a learned potential had quenched. A defect's structure is a minimum from a search about one site. It needn't be the lowest there, nor its charge the stable one. The cell has one defect for about 100 O, and a uniform background cancels any charge. Its O are matched to the perfect film's by the least movement, which also names any vacant site, and a distance from the defect is from the nearest of that site and its H. r²SCAN and LAK are meta-GGAs, and HSE06 is a screened hybrid. A shift is a core electron's binding energy, as XPS sees it, less its element's mean in the perfect cell. An initial-state shift has no hole, and is that of the depth of r²SCAN's 1s level, for the metals too. A shift with the hole comes from the cost in total energy of taking an electron from one atom's O 1s, In 3d, Ga 2p or Zn 2p shell and out of the cell, while the valence electrons relax, without spin, and the atoms and the other core electrons are held. That cost less the 1s level's depth is set against its mean over eight O, or two atoms of that metal, drawn at random from the perfect cell, and the difference is added to the initial-state shift. A defect's cell is aligned with the perfect one on the levels of the half of the atoms that lie furthest from the defect. The atoms described are any hydroxyl's O, the nearest metal to any H on metal and, where electrons are trapped, the nearby metal or pair of metals whose spheres gain most s electrons in r²SCAN. Beside an H, those must also match the metals that hold the electrons in our DFT code. If that leaves no O or no metal, the most changed one is added, which is that within 4 Å whose 1s level the defect moves most, up or down. In, Ga and Zn count as bonded to O within 2.65, 2.35 and 2.5 Å, and to H within 2.45, 2.2 and 2.25, and H to O within 1.3.", "film's_making": "The film is modelled by 7 cubic, periodic and stoichiometric cells of 150 atoms, with no surface and no hydrogen of their own. A learned potential cooled each from a melt, at 30 K/ps from 1,900 to 700 K, at no pressure. Most compositions were cooled more slowly, but those like this one then tend to crystallise. 1 more of this film's cells was dropped for beginning to crystallise. r²SCAN relaxed the cells to zero pressure, though a cube keeps a shear stress of about 1 GPa, and aged them: it put a vacancy (neutral, and +2) or a proton at each O, or a hydride beside each metal atom, relaxed, undid that and relaxed again, and kept any form that was over 0.04 eV lower with no O–O or metal–metal bond. A wider search can still find lower ones. A sputtered or ALD film isn't made so, and its structure may differ.", "known_errors": "An initial-state shift can have the wrong sign beside a defect: in our first 450 or so defects, r²SCAN's hole added 0.4 to 1.0 eV at a hydroxyl, and took 0.3 to 1.0 eV from a metal with trapped electrons, 0.2 ± 0.1 from a hydride's metal and 0.1 ± 0.2 from an O beside a vacancy. Beside a charged defect that was alone, with no free carriers, the shifts would be roughly 0.2 eV higher for each positive charge and lower for each negative one, which can be 100% of them, and that isn't added. The few drawn atoms leave the zero of the shifts with a hole unsure by about 0.04 eV, or 8% of a shift of 0.5 eV. In five defects' cells, a cutoff of 600 eV or four k-points moved r²SCAN's shifts by at most 0.01 eV, or 2% of their mean size. Between gases, such shifts were within about 5% of those of PySCF with all electrons, though each metal had only two or three gases. No larger cell was tried, and no second code has repeated a film.", "lab_check": "Against hydroxyls' measured O 1s shifts in eight crystalline hydroxides and oxyhydroxides, r²SCAN's were 14% (0.16 eV) off on average, mostly too small, which passes our bar of 25%. LAK's and HSE06's were 12% off. In amorphous InGaZnO₄, ZnGa₂O₄ and ZnAl₂O₄, seven separations of O 1s from a metal's line, less the same in that metal's own oxide, were 92% (0.23 eV) off in r²SCAN, which misses that bar, though the sources themselves scatter by 0.1 to 0.3 eV. The shifts of metal–metal bonds in GaSe and InSe had the right sign and were 33% too small, but are too few for a test. No shift at a vacancy or a hydride was checked.", "series": "XPS shifts: single H atoms in oxygen vacancies in amorphous Ga–Zn oxide (Ga:Zn = 1:5)", "cell": {"name": "cell 1, site 130, from a later search", "atoms_with_no_defect": "Ga12 Zn60 O78", "side_Å": 12.43, "film's_density_g/cm³": 5.27}, "charge": "−1", "hydrogen_is": "H on metal", "metals_about_the_vacant_site_in_the_perfect_film": "GaZn3", "atoms_within_4_Å_of_the_defect_or_described_below,_by_their_numbers_in_this_cell,_xyz_in_Å": "the vacant site: 0.36 -0.48 -0.35; H 149: 0.00 0.00 0.00; Zn 41: 1.34 0.76 -0.55; Ga 7: -1.77 0.27 -0.35; Zn 17: -0.08 -1.75 1.33; Zn 31: 1.80 -1.23 -1.82; O 87: -1.82 -1.13 0.96; O 123: -1.54 2.10 -0.18; O 101: -1.81 -0.73 -1.97; O 136: 2.20 1.54 1.02; O 72: 1.29 -3.04 -1.60; O 135: 1.21 -1.08 2.62; Zn 70: 1.63 0.85 2.65; Zn 63: -0.74 -0.19 -3.48; O 137: 0.94 -1.04 -3.58; O 91: 1.42 2.79 -1.22; Zn 47: -1.20 2.78 1.61; O 78: 0.01 -3.70 0.95; O 98: -0.12 1.75 3.03; Zn 71: 3.65 0.34 -1.48; O 92: -3.73 0.51 -0.34; Ga 9: 0.31 -4.30 -0.78; O 116: 3.89 -1.65 -1.34; Zn 29: -3.10 -2.47 0.46", "about_this_form": ["A wider search in r²SCAN has since found a lower form at this site and charge.", "In r²SCAN this form's highest filled level lies over the conduction edge or within 0.3 eV of it, so in a larger cell the band may take its electrons.", "Its H is bonded as at charge +1, and metals nearby trap the two further electrons. Except in Ga-rich films with no In, such forms nearly always lie over their site's form at +1 in HSE06, even with the Fermi level at the conduction edge."], "atoms": [{"line": "O 1s of atom 91", "is": "the most changed O within 4 Å", "neighbours_(and_how_many_O_each_metal_has)": "Ga at 1.85 Å (4 O), Ga at 1.89 Å (4 O), Zn at 2.13 Å (2 O), Zn at 2.20 Å (5 O)", "from_the_defect_Å": 3.36, "in_the_perfect_film": "Ga at 1.90 Å (4 O), Ga at 1.96 Å (4 O), Zn at 2.05 Å (4 O), Zn at 2.15 Å (4 O)", "moved_from_there_Å": 1.03, "initial-state_shift_in_r²SCAN_eV": -0.01, "of_which_the_change_from_the_perfect_film_eV": -0.78, "shift_with_the_hole_eV": {"r²SCAN": -0.06, "LAK": -0.07, "HSE06": -0.06}}, {"line": "Zn 2p of atom 41", "is": "a metal with a share of the trapped electrons", "neighbours": "O at 1.95 and 2.13 Å; H at 1.64 Å; nearest metal Zn at 2.40 Å", "from_the_defect_Å": 1.6, "in_the_perfect_film": "O at 1.91, 1.91, 1.95 and 2.05 Å; nearest metal Ga at 2.68 Å", "moved_from_there_Å": 1.04, "s_electrons_gained_in_r²SCAN": 0.1, "initial-state_shift_in_r²SCAN_eV": 1.07, "of_which_the_change_from_the_perfect_film_eV": 1.04, "shift_with_the_hole_eV": {"r²SCAN": 0.19, "LAK": 0.09, "HSE06": 0.1}}, {"line": "Zn 2p of atom 31", "is": "a metal with a share of the trapped electrons", "neighbours": "O at 1.89, 1.97 and 2.18 Å; nearest metal Zn at 2.40 Å", "from_the_defect_Å": 2.2, "in_the_perfect_film": "O at 1.89, 1.95, 1.97 and 2.03 Å; nearest metal Zn at 2.82 Å", "moved_from_there_Å": 0.32, "s_electrons_gained_in_r²SCAN": 0.08, "initial-state_shift_in_r²SCAN_eV": 0.29, "of_which_the_change_from_the_perfect_film_eV": 0.89, "shift_with_the_hole_eV": {"r²SCAN": -0.27, "LAK": -0.33, "HSE06": -0.37}}], "other_atoms_within_4_Å": {"columns": "the atom (and its neighbours), its distance from the defect in Å, its initial-state shift in r²SCAN, and the change in that from the perfect film, in eV", "rows": ["Ga 7 (4 O and 1 H, was 5 O) 1.83 0.00 0.12", "Zn 17 (3 O and 1 H, was 4 O) 2.15 0.76 0.91", "O 87 (GaZn2) 2.35 -0.11 0.31", "O 123 (GaZn2, was GaZn3) 2.61 -0.42 -0.69", "O 101 (GaZn3) 2.72 -0.20 0.04", "O 136 (GaZn2) 2.87 -0.67 -0.46", "O 72 (GaZn2) 3.00 -0.61 0.25", "O 135 (Zn4) 3.08 0.47 0.15", "Zn 70 (4 O) 3.23 -0.26 -0.27", "Zn 63 (4 O) 3.33 -0.33 -0.02", "O 137 (GaZn2) 3.34 -0.62 -0.12", "Zn 47 (4 O) 3.43 -0.52 -0.70", "O 78 (Ga2Zn) 3.49 0.26 0.25", "O 98 (GaZn3) 3.49 0.46 -0.02", "Zn 71 (3 O, was 4 O) 3.58 0.55 -0.25", "O 92 (GaZn3) 3.78 -0.06 0.02", "Ga 9 (4 O) 3.85 -0.18 0.35", "O 116 (Zn4) 3.85 -0.75 -0.71", "Zn 29 (4 O) 3.99 -0.14 0.10"]}, "initial-state_shifts_in_r²SCAN_of_the_cell's_77_O": {"mean_change_from_the_perfect_film_of_the_12_within_4_Å_eV": -0.15, "greatest_eV": {"here": 0.76, "at_the_same_sites_in_the_perfect_film": 1.13}, "number_over_+0.8_eV": {"here": 0, "at_the_same_sites_in_the_perfect_film": 1}}, "rough_addition_to_the_shifts_beside_the_defect_if_it_were_alone,_with_no_background_or_free_carriers,_as_a_point_charge_in_the_film's_calculated_static_permittivity_eV": -0.24, "mean_seconds_for_one_hole_on_16_vCPUs,_with_the_last_two_starting_from_r²SCAN's_orbitals": {"the start in PBEsol": 203, "r²SCAN": 238, "LAK": 289, "HSE06": 2261}, "run_times": ["r²SCAN ground state, with core levels and field gradients, in VASP, 2 runs (150 atoms): 291 to 479 s each on 16 vCPUs (Intel Xeon).", "single points with a core hole in r²SCAN, then LAK, then HSE06, in VASP, 3 runs (150 atoms): 2,722 to 3,223 s each on 16 vCPUs (AMD EPYC, Intel Xeon).", "LAK ground state, with core levels and field gradients, in VASP (150 atoms): 431 s on 16 vCPUs (AMD EPYC).", "HSE06 ground state, with core levels and field gradients, in VASP (150 atoms): 2,357 s on 16 vCPUs (AMD EPYC)."]}